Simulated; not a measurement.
{"formula": "Mg2GaPN4", "space_group": "Pmn2_1", "property": "point defect", "of": {"defect": "Al on Mg's site"}, "method": {"name": "HSE06 supercell at one k-point, with the atoms held where r²SCAN left them after a search in PBEsol, and corrected for its size", "program": "VASP 6.6.1, with our DFT code for the band gap and the permittivities, and pydefect 0.10.1 for the correction", "known_error": "Twenty donors' levels were 0.13 eV from measured ones on average, but the eight deeper than 0.1 eV were 0.3 off and the worst 1.2."}, "notes": ["Charges from +1 to −1 were calculated, in a supercell of 64 atoms whose images lie 9.8 Å apart. There, at one mean-value k-point, away from Γ, VASP relaxed twelve defect structures with PBEsol, and then, with r²SCAN, the best at each charge that the defect held. A relaxation stops, often at its first step in the second functional, once it is predicted to gain under 4 meV more in the first or 8 meV in the second, and that gain is counted. One that runs out of steps may have up to 50 meV left. The size correction (after Kumagai and Oba) uses a static permittivity of 7.3 to 9.7 by axis.", "Only the nearest neighbours are listed, so longer bonds may be left out.", "The remaining notes are on the crystal's structure and ground state.", "The gap in r²SCAN is typically 20 to 30% too narrow, by our tests."], "caution": "Some of these results are doubtful; see the notes after them.", "values": {"host_band_gap_eV": 4.05, "stable_charges": [1, -1], "transition_levels": [{"charges": "+1/-1", "above_valence_band_eV": 3.74, "below_conduction_band_eV": 0.31}]}, "structure": {"cell": {"a": 6.144, "b": 5.633, "c": 5.075}, "sites": [["Mg", "4b", 0.2479, 0.171, 0], ["Ga", "2a", 0, 0.3542, 0.4933], ["P", "2a", 0, 0.6644, 0.9904], ["N", "2a", 0, 0.3924, 0.1112], ["N", "2a", 0, 0.6553, 0.667], ["N", "4b", 0.2226, 0.8126, 0.089]], "relaxed_in": "r²SCAN", "starting_structure": "a calculated one from the Alexandria database"}, "ground_state": {"method": "r²SCAN", "program": "our DFT code", "energy_above_hull_meV_per_atom": 34, "magnetic_order": "none"}, "notes_on_the_results": {"notes": ["VASP then ran HSE06 on four of the defect's structures and on the perfect cell, with the atoms held. Those are the states that were stable in r²SCAN or might become so, and the hybrid hasn't tested any other charge. The valence-band top is the perfect cell's highest level, moved by r²SCAN's step from its k-point to the true top, and the gap of 4.0 eV is HSE06's by our DFT code.", "As the Fermi level rises through the gap, the defect's charge goes from +1 to −1. (+1/−1) lies 3.74 eV above the valence-band top and 0.31 eV below the conduction-band bottom. It takes more than one electron at once (negative U), and there the charge 0 lies 0.26 eV higher by a hydrogen-like estimate.", "Counting from the valence-band top, the study from r²SCAN's energies, in the same gap, has (+1/−1) at 3.73 eV. Not all of that study's levels are settled.", "At a charge of +1, it has 4 N at 1.89 to 1.95 Å, where Mg had 4 N at 2.02 to 2.10 Å. At a charge of −1, it has 4 N at 1.86 to 1.98 Å, where Mg had 4 N at 2.02 to 2.10 Å, and one N atom has moved 1.1 Å off its site.", "HSE06 often makes so wide a gap too narrow, by a few tenths of an eV or, in the widest, by over 2 eV, so levels may lie further from one edge or both than is given, and one just inside the true gap may be missed."]}, "run_times": {"this_property": ["Our DFT code, r²SCAN single point (16 atoms, 54 k-points): 19 s on 4 vCPUs (Intel Xeon Platinum 8375C).", "Our DFT code, HSE06 single point with band energies (16 atoms, 36 k-points, bands at 1 k-point): 40 s on 16 vCPUs (AMD EPYC).", "Our DFT code, r²SCAN single point with band energies (16 atoms, 108 k-points, bands at 4 k-points): 10 s on 4 vCPUs (Intel Xeon 6975P-C).", "Our DFT code, r²SCAN DFPT Γ-point phonons, permittivity and Born charges with their ground state (16 atoms, 54 k-points, further k-points of its own for the field's response): 47 s on 16 vCPUs (AMD EPYC).", "pydefect, finite-size charge corrections, 16 runs: 2 to 4 s each on 4 vCPUs (AMD EPYC), summing to 45 s.", "Its runs, timed or not, include those on the perfect crystal, and the semilocal search for the defect's structures."]}}